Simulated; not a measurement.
{"property": "core-level binding energies and their shifts (XPS)", "surface": "fluorinated monoclinic HfO₂(001), with 7.6 bridging F per nm²", "species": "CF4 (carbon tetrafluoride), adsorbed whole. 1 of its F is bonded to 1 Hf of the surface.", "structure_from": "r²SCAN+rVV10 in our DFT code relaxed it, after a search with a learned potential. It's the lowest structure found in which the adsorbate stays whole, and its reactions, which may lead lower, weren't searched for. In that functional it lies at -0.42 eV from the clean slab and the free adsorbate.", "series": ["Core levels after adsorption of the fluoromethanes on fluorinated monoclinic HfO₂(001), with 7.6 bridging F per nm², changing the number of F", "Core levels after adsorption of the fluorocarbons on fluorinated monoclinic HfO₂(001), with 7.6 bridging F per nm², changing the carbon frame", "Core levels after adsorption of compounds of C on fluorinated monoclinic HfO₂(001), with 7.6 bridging F per nm², changing the ligands", "Core levels after adsorption of CF4 on monoclinic HfO₂(001), changing how the surface is ended"], "slab": "The slab was cut from the bulk crystal, with 4 trilayers, of which the lowest is held. Water was split on it, at places that were sought with the learned potential PET-MAD and ranked in r²SCAN+rVV10, and each OH was then replaced by F. Its back has the same ending, which is held too. Here its cell has 20 F, 56 O, 32 Hf and C in all, on 1.06 nm², which makes 0.95 of the added species per nm². A form in which half of the F have changed places with O is lower by about 0.01 eV for each F. The clean face is metastable, as a rearranged form of a slab of 104 atoms lies about 0.2 eV lower in r²SCAN+rVV10.", "definition": "A binding energy is the energy that takes one electron out of that atom's core shell, with the other electrons relaxed and the nuclei held, as in the main line of an X-ray photoelectron spectrum (XPS). It counts from the clean face's vacuum level, with the substrate's own lines held where they are on the clean face, as spectra are aligned in practice. A measured spectrum counts from the sample's Fermi level, and so lies several eV lower, so it's the distances between the lines here, the substrate's included, that compare with one. A shift is this line less the other, so that a positive one is a higher binding energy. Its initial-state part is the change in the depth of the shell's Kohn–Sham level without a hole, and its final-state part is the rest, which is negative where the hole is better screened. Satellites, multiplets and vibrations are left out.", "method": "Plane-wave PAW DFT in VASP 6.6.1, in r²SCAN, HSE06 and PBEsol, all on that one structure, with a cutoff of 450 eV, real-space projectors, Gaussian smearing of 0.05 eV, the Γ point, and the Coulomb kernel cut off across the vacuum. The PAW files are F, O, Hf_sv_GW and C. Each energy is the difference of two self-consistent total energies, with and without the hole (ΔSCF). The hole is spherical and has no spin, and the rest of the core is frozen. The runs have no spin. The electron leaves the slab. Our own classical correction turns the thin slab, with a hole in every cell, into a thick solid with one hole. It treats the hole as a charge in a layered dielectric (after Komsa and Pasquarello, Phys. Rev. Lett. 110, 095505, 2013), whose permittivity is the slab's own answer to a field in r²SCAN. With a hole the bands' fillings are held, with few or no empty bands, so VASP's warnings of too few bands and of their order are expected. The energy is minimised until a step gains under 3 meV, or for at most 16 steps (twice, if those still gain over 30), in PBEsol from the ground state's orbitals, and then in each other functional from the last one's. That aims at the state which grows out of the ground state, though where the hole pulls an empty level down, electrons can drift into it. Charges are Bader's, from critic2, and count the hole's own. They're only a rough guide to a shift, since a hole makes its atom's basin swell, and the border between two atoms of one element moves easily. So a species' gain of Bader electrons overstates what the hole draws from the slab, most of all where its atom is bonded to the surface. A bond here is a distance within about 0.4 Å of the sum of two covalent radii.", "scale": "The calculation gives only differences, so each functional is made to match one measured line of each element, which no shift depends on: F 1s at 694.31 eV in HF gas (as given by Beach, 1985); C 1s at 290.84 eV in CH4 gas (as given by Wang and Chong, 2025); Hf 4f7/2 at 14.2 eV from the Fermi level in hafnium (as given by the X-Ray Data Booklet), with HSE06 made to match r²SCAN on HfCl4 gas instead; O 1s at 539.9 eV in H2O gas (as given by Ozaki et al., 2016). ", "known_errors": "Our lab check was on OH, water and small molecules on oxides, half of them on TiO₂. r²SCAN missed 14 measured shifts between two lines of one element in one sample by 0.30 eV on average, or 11% of their mean size (HSE06 by 0.31 eV and PBEsol by 0.29 eV), and by 1.1 at most, and had the right sign in 14 of the 14 of 0.2 eV or more. It missed 4 distances between lines of unlike elements by 0.34 eV on average, or 0.16% (HSE06 by 0.26 eV and PBEsol by 0.53 eV), and by 0.5 at most. That met our own marks. It had no case like this one, with such a species on this sort of substrate, so these values' errors may be larger. A transition metal's own line in a compound is less sure: r²SCAN missed 6 measured shifts of Ti, Cr, Fe and Co between gases by 0.45 eV on average, or 18% (HSE06 by 0.30 eV). The scale of Hf is set in a metallic crystal, and carries over to other materials less well. On such scales r²SCAN's binding energies of gases were off from measurements by -0.1 to +0.1 eV for Sn, -1.2 to -0.3 eV for Ti, -1.1 to -0.3 eV for Cr, +0.3 to +0.4 eV for Fe and +0.2 to +0.9 eV for Co (at most 0.3%), and no other element was tested. A distance between such a line and another element's has that error too, and shifts between like compounds should be surer. On the molecules by which we chose the PAW files, r²SCAN's shifts differed on average from those of all-electron PySCF, whose whole core relaxes, by 0.03 eV for F (3%; 8 molecules; 0.01 eV in the final-state part alone), 0.05 eV for C (1%; 10 molecules; 0.03 eV in the final-state part alone), 0.04 eV for Hf (2%; 3 molecules; 0.25 eV in the final-state part alone) and 0.03 eV for O (2%; 8 molecules; 0.05 eV in the final-state part alone). In tests on a few insulators and semiconductors, a line moved by 0.03 eV on average and 0.16 at most with the holes twice as far apart, at the same coverage (21 holes, in PBEsol); by 0.03 eV on average and 0.10 at most with a thicker slab (9 holes, in PBEsol); by 0.01 eV on average and 0.08 at most with a finer k-mesh (15 holes, in PBEsol); by 0.03 eV on average and 0.13 at most with a cutoff of 600 eV and exact projectors (9 holes, in r²SCAN). Between our thin slabs of one compound, the distance of the substrate's own lines from each other varies by up to about 0.4 eV (0.7 in SrTiO₃). No shift of a surface species from a free molecule was checked against measurements, and such a one also has the error of the face's vacuum level. The lines are for this coverage, and include the field of the species in the other cells. In three PBEsol tests outside metals, a quarter of the coverage moved a line by 0.14 to 0.37 eV, or 14 to 27% of the species' change to the vacuum level. A line also depends on its structure: bonds 0.02 Å shorter moved one molecule's Hf 4f by 0.22 eV.", "substrate": {"about": "Its own lines are of a hole on one atom near the clean slab's middle, which is only 5 Å under its outermost atoms, moved by their initial-state shifts to the mean of that element's atoms there.", "binding_energy_eV": {"Hf 4f7/2": {"r²SCAN": 22.56, "HSE06": 22.59, "PBEsol": 22.15}, "O 1s": {"r²SCAN": 536.44, "HSE06": 536.48, "PBEsol": 536.52}}, "standard_deviation_of_those_atoms'_levels_in_r²SCAN_eV": {"Hf": 0.04, "O": 0.17}, "electronic_permittivity_in_the_slab's_middle_in_r²SCAN": 4.3, "change_of_the_vacuum_level_from_the_clean_face's_in_r²SCAN_eV": -0.34}, "lines": [{"line": "F 1s", "atom": "F1", "which_is": "F in CF4, bonded to C, and to Hf of the surface", "atoms_like_it_with_itself": 1, "bond_lengths_ang": {"C": [1.36], "surface Hf": [2.55]}, "height_over_the_clean_face's_outermost_heavy_atom_ang": 1.2, "binding_energy_eV": {"r²SCAN": 694.87, "HSE06": 694.91, "PBEsol": 694.69}, "shifts": [{"from": "free CF4's F bonded to C", "eV": {"r²SCAN": -0.52, "HSE06": -0.51, "PBEsol": -0.64}, "initial-state_part_in_r²SCAN_eV": 1.12, "final-state_part_in_r²SCAN_eV": -1.64}], "in_r²SCAN": {"bader_charge_without_and_with_the_hole_e": [-0.67, 0.06], "species'_gain_of_bader_electrons_with_the_hole": 0.06, "correction_for_the_hole's_images_already_included_eV": 3.39}}, {"line": "C 1s", "atom": "C2", "which_is": "C in CF4, bonded to 4 F", "atoms_like_it_with_itself": 1, "bond_lengths_ang": {"F": [1.31, 1.31, 1.32, 1.36]}, "height_over_the_clean_face's_outermost_heavy_atom_ang": 2.1, "binding_energy_eV": {"r²SCAN": 301.4, "HSE06": 301.7, "PBEsol": 300.99}, "shifts": [{"from": "free CF4's C bonded to 4 F", "eV": {"r²SCAN": -0.32, "HSE06": -0.28, "PBEsol": -0.41}, "initial-state_part_in_r²SCAN_eV": 0.9, "final-state_part_in_r²SCAN_eV": -1.22}], "in_r²SCAN": {"bader_charge_without_and_with_the_hole_e": [2.62, 1.56], "species'_gain_of_bader_electrons_with_the_hole": 0.06, "correction_for_the_hole's_images_already_included_eV": 3.53}}, {"line": "F 1s", "atom": "F3", "which_is": "F in CF4, bonded to C", "atoms_like_it_with_itself": 3, "bond_lengths_ang": {"C": [1.31]}, "height_over_the_clean_face's_outermost_heavy_atom_ang": 2.7, "binding_energy_eV": {"r²SCAN": 695.14, "HSE06": 695.17, "PBEsol": 695.0}, "shifts": [{"from": "free CF4's F bonded to C", "eV": {"r²SCAN": -0.26, "HSE06": -0.25, "PBEsol": -0.33}, "initial-state_part_in_r²SCAN_eV": 0.8, "final-state_part_in_r²SCAN_eV": -1.06}], "in_r²SCAN": {"bader_charge_without_and_with_the_hole_e": [-0.65, 0.09], "species'_gain_of_bader_electrons_with_the_hole": 0.05, "range_of_the_like_atoms'_initial-state_shifts_from_this_one_eV": [0.0, 0.09], "correction_for_the_hole's_images_already_included_eV": 3.6}}, {"line": "Hf 4f7/2", "atom": "Hf4", "which_is": "surface Hf bonded to 4 O and 2 F, and to F of the species", "atoms_like_it_with_itself": 1, "bond_lengths_ang": {"O": [1.93, 2.03, 2.11, 2.18], "F": [2.09, 2.14], "species F": [2.55]}, "height_over_the_clean_face's_outermost_heavy_atom_ang": -1.1, "binding_energy_eV": {"r²SCAN": 22.79, "HSE06": 22.83, "PBEsol": 22.38}, "shifts": [{"from": "the substrate's own line", "eV": {"r²SCAN": 0.23, "HSE06": 0.24, "PBEsol": 0.23}, "initial-state_part_in_r²SCAN_eV": -0.1, "final-state_part_in_r²SCAN_eV": 0.33}], "in_r²SCAN": {"bader_charge_without_and_with_the_hole_e": [2.65, 2.83], "correction_for_the_hole's_images_already_included_eV": 2.86}}], "agreement_of_the_functionals": {"shifts_whose_sign_they_agree_on": 4, "shifts_whose_sign_they_disagree_on": 0, "their_mean_span": "0.09 eV, or 27% of the shifts' mean size"}, "clean_face's_top_atoms'_binding_energies_in_r²SCAN_eV": ["F bonded to 2 Hf, 0.0 Å deep: 690.91", "Hf bonded to 4 O and 2 F, 1.1 Å deep: 22.73", "Hf bonded to 5 O and 2 F, 1.4 Å deep: 22.87", "F bonded to 2 Hf, 0.6 Å deep: 691.46"], "structure": {"about": "In Å, with z along the outward normal. The atoms with lines are numbered, and the rest of the species and the slab's nearest atoms follow.", "cell_ang": [[10.179, 0.0, 0.0], [0.0, 10.368, 0.0], [0.0, 0.0, 24.0]], "atoms": ["F1 0.00 0.00 0.00", "C2 0.00 1.03 0.89", "F3 -1.18 1.11 1.45", "Hf4 -1.03 -0.27 -2.32", "F 0.29 2.14 0.24", "F 0.93 0.77 1.79", "O -2.31 0.89 -1.43", "O 0.31 1.13 -2.94", "F -2.02 -1.74 -1.20", "O -1.58 -1.78 -3.68", "F 0.63 -1.54 -1.92", "O -2.03 0.74 -3.97", "F 0.65 3.72 -1.89", "F -1.99 3.44 -1.23", "Hf -3.09 2.24 -2.60", "O 2.82 0.88 -1.43", "Hf 2.01 2.23 -2.60", "Hf -0.45 1.85 -4.88", "Hf -3.08 -2.95 -2.60", "F 3.08 3.44 -1.22", "Hf -2.69 -0.78 -5.32"]}, "run_times": ["the ground state of a slab in VASP, in PBEsol and then r²SCAN and then HSE06, with its answer to a field (109 atoms): 1,575 s on 16 vCPUs (AMD EPYC).", "a core hole of a slab in VASP, in PBEsol and then r²SCAN and then HSE06, 4 runs (109 atoms): 1,292 to 1,913 s each on 16 vCPUs (AMD EPYC, Intel Xeon)."]}